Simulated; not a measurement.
{"formula": "Rb3Ti3P7S25", "space_group": "P6_3", "property": "vacancy", "of": {"defect": "S vacancy", "site": ["S", "2b", "1/3", "2/3", 0.7875], "charge": 0}, "method": {"name": "r²SCAN+rVV10 supercell, relaxed in a fixed cell", "program": "dft", "known_error": "In 25 pure metals the vacancy's energy was 0.3 eV from the measured one on average and up to 1.1 eV off, and five vacancies other than O's in compounds with a gap were 0.2 to 1.1 eV too low; no alloy or metallic compound was checked, and of magnetic compounds only two oxides, whose O vacancies were 0.3 and 0.9 eV too high."}, "notes": ["It is in a supercell of 152 atoms that repeats every 13.7 Å.", "In the compound the chemical potential of S is at most its element's, and wherever it is lower, the vacancy costs less by as much.", "Only the neutral defect was calculated, though in a crystal with a gap a charged one may cost less.", "An element's sites are numbered in the order in which the structure lists them.", "The remaining notes are on the crystal's structure and ground state.", "The gap in r²SCAN+rVV10 is typically 20 to 30% too narrow, by our tests."], "values": {"formation_energy_with_its_atom_put_in_its_element_eV": 0.76, "the_same_with_no_atom_moved_eV": 0.94, "element_as": "orthorhombic S₈ (space group Fddd)", "change_of_net_moment_muB": 0.0}, "structure": {"cell": {"a": 18.299, "c": 6.825}, "sites": [["Rb", "6c", 0.1222, 0.5161, 0], ["Ti", "6c", 0.082, 0.7734, 0.6086], ["P", "2b", "1/3", "2/3", 0.5024], ["P", "6c", 0.0632, 0.2588, 0.3896], ["P", "6c", 0.1308, 0.6374, 0.5053], ["S", "2b", "1/3", "2/3", 0.7875], ["S", "6c", 0.0629, 0.8198, 0.9222], ["S", "6c", 0.0673, 0.8704, 0.3979], ["S", "6c", 0.07, 0.3163, 0.1271], ["S", "6c", 0.0742, 0.6838, 0.3272], ["S", "6c", 0.085, 0.5151, 0.5074], ["S", "6c", 0.1181, 0.3471, 0.6039], ["S", "6c", 0.138, 0.6908, 0.772], ["S", "6c", 0.2542, 0.7028, 0.3604]], "relaxed_in": "r²SCAN+rVV10", "starting_structure": "a calculated one from the Open Quantum Materials Database"}, "ground_state": {"method": "r²SCAN+rVV10", "program": "dft", "energy_above_hull_meV_per_atom": 0, "magnetic_order": "none"}, "notes_on_the_results": {"notes": ["Of the sites that DFT relaxed, the cheapest is S1.", "Relaxing moves the nearest atom, P, by 0.07 Å outwards.", "The crystal's gap in r²SCAN+rVV10 is 1.52 eV, and the vacancy leaves no level deep in it, and no free electrons or holes. Its filled levels lie in the valence band or near it, so any electrons that it frees lie that low, which doesn't rule out a deep donor.", "A learned potential (PET-OMat) gave DFT its first guesses. It also pushed the atoms around this vacancy to look for other minima, and the lowest that it reached in that way led DFT to a higher form. Also relaxed: S6, 0.20 eV higher (its largest move is S's 0.50 Å); S3, 0.46 eV higher (its largest move is S's 0.53 Å and its shortest new contact is P–Ti at 2.55 Å); S7, 0.51 eV higher (its largest move is S's 0.61 Å and its shortest new contact is P–Ti at 2.57 Å); S1 from a pushed guess, 0.52 eV higher; S2, 0.56 eV higher; S9, 0.56 eV higher; S8, 0.61 eV higher; S5, 0.64 eV higher; S4, 0.72 eV higher."]}, "run_times": {"this_property": ["Choice of a supercell: 1 s on 16 vCPUs (Intel Xeon).", "The learned potential PET-OMat, relaxations of a supercell with a vacancy (151 atoms, 9 defect positions): 4.1 min on 16 vCPUs (AMD EPYC).", "r²SCAN+rVV10 relaxation in a fixed cell, 19 runs (2 k-points): from 59 s (152 atoms, 7 steps) to 3.2 min (151 atoms, 10 steps) on 16 vCPUs (AMD EPYC), summing to 27 min.", "r²SCAN+rVV10 single point, 48 runs: from 15 s (76 atoms, 4 k-points) to 86 s (151 atoms, 2 k-points, spin-polarised) on 16 vCPUs (AMD EPYC), summing to 43 min.", "Together these used 20 vCPU-hours.", "Its runs, timed or not, include those on the perfect crystal, but not any shared ones behind its element's energy."]}}